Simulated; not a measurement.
{"formula": "C8H32Mg2N2O24", "space_group": "P-1", "property": "refractive index and optical absorption", "method": {"name": "r²SCAN+rVV10 by independent particles, moved to HSE06's gap, without excitons, local fields, phonons or spin–orbit coupling", "program": "dft", "known_error": "In our tests on three crystals of molecules or rare-gas atoms the refractive index was 6 to 9% too high, partly because their relaxed cells are denser than the measured ones."}, "notes": ["Local fields, which are strong in a molecule or a molecular ion, would lower the index most along its bonds, and can halve the birefringence, though they hardly changed a carbonate's.", "The onsets rest on HSE06's gap, which is too narrow in such crystals, and leave out excitons, which lower a real edge and so take back much of that error, or reverse it. In our two tests, that gap lay 0.3 and 0.4 eV above the measured edge of absorption.", "Coordinates of k are in the reciprocal axes of the conventional cell.", "The remaining notes are on the crystal's structure and ground state.", "In a crystal of molecules, the gap in r²SCAN+rVV10 was typically 35 to 45% narrower than by G₀W₀ in our tests."], "caution": "The crystal's structure or ground state is in some doubt; see the notes after the results.", "values": {"refractive_index_at_long_wavelengths": 1.56, "electronic_permittivity": 2.43, "refractive_index_at_589_nm": 1.58, "refractive_index_at_589_nm_by_polarisation": {"at 22° from c": 1.51, "at 39° from b": 1.61, "at 51° from b": 1.63}, "birefringence_at_long_wavelengths": 0.108, "birefringence_at_589_nm": 0.121, "abbe_number": 35, "onset_of_direct_absorption_at_1_per_μm_eV": 4.36, "onset_above_band_gap_eV": 0.05, "onset_of_direct_absorption_at_10_per_μm_eV": 4.58, "direct_absorption_at_589_nm_per_μm": 0, "efficiency_of_an_ideal_solar_cell_0.5_μm_thick_by_direct_absorption_percent": 0.0}, "structure": {"cell": {"a": 6.59, "b": 9.133, "c": 10.601, "alpha": 102.09, "beta": 105.97, "gamma": 99.78}, "sites": [["N", "2i", 0.0675, 0.3637, 0.4834], ["H", "2i", -0.0638, 0.333, 0.1608], ["H", "2i", -0.0353, 0.5757, 0.1344], ["H", "2i", 0.0805, 0.3568, 0.9897], ["H", "2i", 0.1719, 0.0422, 1.0097], ["H", "2i", 0.2128, 0.958, 0.882], ["H", "2i", 0.1497, 0.1755, 0.4177], ["H", "2i", 0.2238, 0.041, 0.6452], ["H", "2i", 0.2512, 0.2181, 0.6613], ["H", "2i", 0.19, 0.4047, 0.2157], ["H", "2i", 0.2923, 0.8284, 0.4644], ["H", "2i", 0.3092, 0.1843, 0.3378], ["H", "2i", 0.3469, 0.7238, 0.3458], ["H", "2i", 0.3584, 0.824, 0.107], ["H", "2i", 0.4114, 0.337, 0.9302], ["H", "2i", 0.4422, 0.703, 0.9476], ["H", "2i", 0.4402, 0.9839, 0.2164], ["Mg", "2i", 0.0631, 0.882, 0.2331], ["C", "2i", 0.1307, 0.6305, 0.587], ["C", "2i", 0.2001, 0.4939, 0.5703], ["C", "2i", 0.2677, 0.7792, 0.6892], ["C", "2i", 0.4268, 0.4891, 0.6476], ["O", "2i", 0.0832, 0.3369, 0.8949], ["O", "2i", 0.0522, 0.4047, 0.1481], ["O", "2i", 0.143, 0.0383, 0.9143], ["O", "2i", 0.1504, 0.1238, 0.6597], ["O", "2i", 0.2003, 0.1103, 0.353], ["O", "2i", 0.2816, 0.7913, 0.8115], ["O", "2i", 0.2437, 0.7839, 0.3657], ["O", "2i", 0.3474, 0.8843, 0.6442], ["O", "2i", 0.3086, 0.9146, 0.1466], ["O", "2i", 0.4526, 0.363, 0.6698], ["O", "2i", 0.429, 0.3873, 0.3169], ["O", "2i", 0.5575, 0.3253, 0.9694]], "relaxed_in": "r²SCAN+rVV10", "starting_structure": "a measured one from the Crystallography Open Database"}, "ground_state": {"method": "r²SCAN+rVV10", "program": "dft", "energy_above_hull_meV_per_atom": 71, "magnetic_order": "none"}, "notes_on_the_results": {"notes": ["Every transition is moved up by 1.23 eV, which makes the least direct gap 4.36 eV, as in HSE06. The band gap in HSE06 is 4.31 eV, and without phonons nothing is absorbed between the two.", "The transition across r²SCAN+rVV10's least direct gap, at the zone-boundary point k = (0, 0, 0.5), is weak: its Kane energy 2|p|²/m is 0.02 eV, as a mean over polarisations. No transition at that point up to 3.0 eV higher has a mean Kane energy of 1 eV.", "Some polarisation reaches 1 per μm at 4.36 eV, and each has done so by 5.08 eV. But they don't all reach it at once until 5.30 eV.", "Up to 11 eV, the mean ε₂, smoothed by 0.1 eV, has 7 peaks, of which the lowest in energy and the most prominent are 1.5 at 4.6 eV, 1.1 at 5.4 eV, 1.3 at 6.0 eV and 2.0 at 8.0 eV.", "The remaining notes are on the crystal's structure and ground state.", "The crystal's relaxation moved far from the starting structure."]}, "run_times": {"this_property": ["HSE06 single point with band energies (68 atoms, 12 k-points, bands at 6 k-points): 71 s on 16 vCPUs (Intel Xeon).", "r²SCAN+rVV10 single point with independent-particle optics (68 atoms, 40 k-points, 270 bands, k·p interpolation between the k-points): 1.8 min on 16 vCPUs (Intel Xeon).", "r²SCAN+rVV10 single point with independent-particle optics (68 atoms, 40 k-points, 1 k-point for the optics, 92 empty bands): 76 s on 16 vCPUs (Intel Xeon).", "Together these used 69 vCPU-minutes."]}}